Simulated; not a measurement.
{"material": "amorphous La₃₆Hf₃₅Ta₂₉ oxide", "family": "amorphous high-κ oxides", "design": {"base": "Ta", "second": "Hf", "second_percent": 35, "third": "La", "third_percent": 36, "fourth": null, "fourth_percent": 0, "nitrogen": 0}, "nominal_atomic_percent": {"Hf": 11.8, "La": 12.14, "O": 66.27, "Ta": 9.78}, "method": "The learned potential PET-MAD-S 1.6 cooled 6 melts of about 100 atoms (starting temperature 4400 to 4500 K) at 96 to 99 K/ps, with its pressure corrected to DFT's, to 45% of their starting temperature, and then to 300 K in a few ps. r²SCAN+rVV10 then relaxed each glass's atoms and volume at 0 K. Springs kept the hot anions from pairing. So fast a quench leaves more disorder than a real glass has, and the composition may really crystallise or unmix. VASP then calculated the cells in r²SCAN+rVV10 at one k-point, without spin. A cell counts as relaxed if no force is over 0.15 eV/Å. A learned potential proposes how the ions follow a strain or a field, and directions in which it slides are pinned. That can leave one cell's modulus a fifth too high. The moduli are Voigt's averages, an upper bound. Neighbours are counted within 1.32 times the cation's usual distance to its three nearest anions, and their means are over the cations. The mean bond length averages each kind of bond's median. The formation energy is from the elements' crystals and molecules, whose runs had their own cutoff and k-meshes, with no correction. The electrons' responses are plain r²SCAN's. The spectrum is of independent electrons on a finer mesh, with the empty bands raised by HSE06's shift. Tauc's line is fitted where α is 30,000 to 200,000 per cm, and no gap is given where it ends well below the cells' lowest transitions. The index is at 633 nm, from ε∞ in a finite field, with that spectrum's dispersion.", "check_against_measurements": {"summary": "Against measurements on dense films and bulk glasses of oxides and oxynitrides, this method's mean error, and its root-mean-square error in a change, were: density 1% low and 5% (45 cases); Young's modulus 18% low and 21% (29 cases); index 1% high and 3% (34 cases); dielectric constant κ 3% low and 37% (76 cases); Tauc gap 13% low and 23% (31 cases, and 1 with no value). Over amorphous materials of all sorts, they were 1% high and 2% for 50 bond lengths, and 1% high and 13% for 53 coordination numbers. No formation energy or thermal conductivity was compared.", "properties": {"density": {"bar": "met", "least_change_taken_as_resolved": "12%"}, "Young's modulus": {"bar": "missed, with an error in a change of 21% (23% among films), against a bar of 11% and 64% for predicting no change", "least_change_taken_as_resolved": "26%"}, "refractive index": {"bar": "missed, with an error in a change of 4.1% among films, against a bar of 3.5% and 19% for predicting no change", "least_change_taken_as_resolved": "7%"}, "dielectric constant κ": {"bar": "missed, with an error in a change of 37% (45% among films), against a bar of 15% and 90% for predicting no change", "least_change_taken_as_resolved": "57%"}, "Tauc gap": {"bar": "missed, with an error in a change of 23%, against a bar of 9% and 39% for predicting no change", "least_change_taken_as_resolved": "26%"}, "mean bond length": {"bar": "missed, with an error in a change of 2.7% among films, against a bar of 2% and 22% for predicting no change", "least_change_taken_as_resolved": "4%"}, "mean coordination number": {"bar": "missed, with an error in a change of 13% (15% among films), against a bar of 10% and 69% for predicting no change", "least_change_taken_as_resolved": "17%"}}}, "known_limit": "In the comparison with measurements, five of nine films with much La or Zr had a calculated κ of 1.6 to 1.8 times the measured one, though two of LaLuO₃ had a third too little. So a rise in κ that comes from adding either may not be real.", "density_g_per_cm3": {"mean": 7.746, "standard_error": 0.066, "cells": 6}, "youngs_modulus_gpa": {"mean": 95.346, "standard_error": 3.851, "cells": 6}, "refractive_index": {"mean": 2.055, "standard_error": 0.01, "cells": 4}, "static_dielectric_constant": {"mean": 19.978, "standard_error": 0.615, "cells": 4}, "tauc_gap_ev": {"mean": 5.243, "standard_error": 0.054, "cells": 4}, "mean_coordination": {"mean": 6.424, "standard_error": 0.064, "cells": 6}, "mean_bond_length_angstrom": {"mean": 2.233, "standard_error": 0.004, "cells": 6}, "formation_energy_ev_per_atom": {"mean": -3.552, "standard_error": 0.005, "cells": 6}, "reuss_lower_bound_on_youngs_modulus_gpa": 84.763, "neighbours": {"Hf": {"O": {"number": 6.028, "median_distance_angstrom": 2.088}}, "La": {"O": {"number": 7.493, "median_distance_angstrom": 2.506}}, "O": {"Hf": {"number": 1.073, "median_distance_angstrom": 2.088}, "La": {"number": 1.371, "median_distance_angstrom": 2.506}, "Ta": {"number": 0.825, "median_distance_angstrom": 1.965}}, "Ta": {"O": {"number": 5.576, "median_distance_angstrom": 1.965}}}, "spectrum": {"note": "Near and below the gap it includes the defect states that so fast a quench leaves.", "photon_energy_ev": [4.2, 4.7, 5.2, 5.7, 6.2, 6.7, 7.2, 7.7, 8.2], "epsilon_2": [0.0, 0.0, 0.037, 0.407, 1.681, 3.43, 4.582, 4.83, 4.837]}, "notes_on_the_results": {"remarks": ["HSE06's highest filled and lowest empty levels at Γ, which may be a defect's, lie 4.94, 5.28, 5.05, 4.96 eV apart in the cells. It puts the six levels on each side of the gap 1.10 eV further apart, on average, than r²SCAN does.", "Tauc's line is fitted to the cells' mean r²SCAN spectrum of independent electrons, raised by that much, where α is 30,000 to 200,000 cm⁻¹. α first reaches 10,000 cm⁻¹ at 5.35 eV and 100,000 cm⁻¹ at 5.95 eV.", "The cells' own indices are 2.061, 2.081, 2.042, 2.034, and those cells' mean density is 7.697 g/cm³."]}, "run_times": ["melt and quench on the learned potential PET-MAD-S 1.6 (with VASP's single points, to correct its pressure), 6 runs (98 to 101 atoms): 7,842 to 12,665 s each on 4 vCPUs (AMD EPYC).", "r²SCAN+rVV10 relaxation in VASP, 6 runs (98 to 101 atoms): 483 to 2,988 s each on 16 vCPUs (AMD EPYC, Intel Xeon).", "r²SCAN response to a field in VASP, 4 runs (100 to 101 atoms): 2,156 to 4,226 s each on 16 vCPUs (AMD EPYC, Intel Xeon).", "r²SCAN+rVV10 force constants in VASP, 4 runs (100 to 101 atoms): 854 to 1,765 s each on 16 vCPUs (AMD EPYC, Intel Xeon).", "r²SCAN+rVV10 elastic constants in VASP, 6 runs (98 to 101 atoms): 1,495 to 2,175 s each on 16 vCPUs (AMD EPYC, Intel Xeon).", "HSE06 levels in VASP, 4 runs (100 to 101 atoms): 457 to 743 s each on 16 vCPUs (AMD EPYC).", "r²SCAN optical spectrum in VASP, 4 runs (100 to 101 atoms): 823 to 1,251 s each on 16 vCPUs (AMD EPYC, Intel Xeon).", "r²SCAN response to a field in VASP (again, by damped steps, as the Born charges had missed their sum rule) (100 atoms): 4,580 s on 16 vCPUs (AMD EPYC)."]}